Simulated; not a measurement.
{"formula": "CaLaAgS3", "space_group": "Pnma", "property": "spin–orbit splittings at the band edges", "method": {"name": "r²SCAN with spin–orbit coupling", "program": "dft", "known_error": "In our tests on 11 semiconductors with no atom heavier than tellurium, r²SCAN's split-off energies were typically 5% under the measured ones (in Carrier and Wei, arXiv:cond-mat/0403409), while its gaps are usually too narrow, and its spin splittings have had only one test against measurement (Sakano et al., arXiv:1205.3005)."}, "notes": ["The bands, and so the gap, were made self-consistent with spin–orbit coupling, with no atom moved.", "The crystal has an inversion, which with time reversal keeps every level twofold, so no band's spins are split.", "Coordinates of k are in the reciprocal axes of the conventional cell.", "The remaining notes are on the crystal's structure and ground state.", "r²SCAN puts Cu's and Ag's filled d levels too high, so such a compound's gap is typically 0.6 to 1.1 eV too narrow, and can close."], "values": {"r²SCAN_gap_without_the_coupling_eV": 2.08, "r²SCAN_gap_with_the_coupling_eV": 2.08, "valence_top_at": "Γ", "conduction_bottom_at": "near k = (0, 0, 0.33)", "valence_spin_splitting_meV": 0, "valence_spin_splitting_coefficient_α_eV_Å": 0, "conduction_spin_splitting_meV": 0, "conduction_spin_splitting_coefficient_α_eV_Å": 0}, "structure": {"cell": {"a": 11.436, "b": 4.157, "c": 11.662}, "sites": [["Ag", "4c", 0.2478, 0.25, 0.2159], ["Ca", "4c", 0.3343, 0.25, 0.4913], ["La", "4c", 0.4871, 0.25, 0.8175], ["S", "4c", 0.0482, 0.25, 0.1326], ["S", "4c", 0.216, 0.25, 0.8312], ["S", "4c", 0.3964, 0.25, 0.0596]], "relaxed_in": "r²SCAN", "starting_structure": "a calculated one from the Open Quantum Materials Database"}, "ground_state": {"method": "r²SCAN", "program": "dft", "energy_above_hull_meV_per_atom": 92, "magnetic_order": "none"}, "notes_on_the_results": {"notes": ["Without the coupling, neither edge is a threefold level that lies clear of the other bands, so no split-off energy is given."]}, "run_times": {"this_property": ["r²SCAN+SOC single point with band energies (24 atoms, 20 k-points, with a search for the band edges over many further k-points): 53 s on 16 vCPUs (Intel Xeon)."]}}